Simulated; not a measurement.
{"formula": "BaSrCuO3", "space_group": "C2/m", "property": "band gap and magnetic moments under pressure", "method": {"name": "r²SCAN, from cells of slightly less and more volume with the shape and atoms relaxed, at 0 K", "program": "dft", "known_error": "In our tests of r²SCAN on nine mostly stiff crystals without moments, the gap's dE/d ln V was on average 1.0 eV from the measured one and its dE/dP 7 meV per GPa, though a soft crystal's error per GPa can be many times that, and those tests say nothing of a magnet's slopes."}, "notes": ["The remaining notes are on the crystal's structure and ground state.", "r²SCAN can choose the wrong magnetic order, or give one to a crystal that really has none."], "caution": "Some of these results are doubtful; see the notes after them.", "values": {"gap_slope_with_pressure_meV_per_GPa": 1.9, "gap_slope_with_log_volume_eV": -0.19, "least_direct_gap_slope_with_log_volume_eV": -0.19, "log_moment_slope_with_log_volume": 0.08, "hydrostatic_bulk_modulus_GPa": 98.1}, "structure": {"cell": {"a": 13.33, "b": 4, "c": 7.347, "beta": 105.8}, "sites": [["Ba", "4i", 0.1452, 0, 0.0751], ["Sr", "4i", 0.1469, 0, 0.5707], ["Cu", "4i", 0.4992, 0, 0.7312], ["O", "4i", 0.0003, 0, 0.2686], ["O", "4i", 0.3474, 0, 0.6608], ["O", "4i", 0.3502, 0, 0.1903]], "relaxed_in": "r²SCAN", "starting_structure": "a calculated one from the Alexandria database"}, "ground_state": {"method": "r²SCAN", "program": "dft", "energy_above_hull_meV_per_atom": 7, "band_gap_eV": 1.09, "magnetic_order": "antiferromagnetic"}, "notes_on_the_results": {"notes": ["With 2% less and more volume (steps of 0.02 in ln V), and the shape and atoms relaxed, in the same magnetic order, the pressure changes by +2.05 and −1.87 GPa, which is a bulk modulus of 98.1 GPa. Each 1% of volume changes a by 0.29%, b by 0.31% and c by 0.42%, and the angles too.", "The r²SCAN gap changes by +3 meV when squeezed and by −4 meV when stretched, so dE/d ln V is −0.19 eV and dE/dP is 1.9 meV per GPa.", "The gap stays direct, so the least direct gap has nearly the same slope.", "The integral of the spin density's size, which is 0.12 μB per atom, changes by −0.19% when squeezed and by +0.12% when stretched, so d ln m/d ln V is 0.08.", "A slope of under 1 eV in the volume is within the method's error, so even its sign is unsure.", "The remaining notes are on the crystal's structure and ground state.", "Without a U, the gap in r²SCAN of a compound with moments on an open d shell can be several times too narrow."]}, "run_times": {"this_property": ["r²SCAN relaxation in a fixed cell, 9 runs (24 atoms, 120 k-points, spin-polarised): from 49 s (3 steps) to 75 s (4 steps) on 16 vCPUs (AMD EPYC), summing to 9.1 min.", "r²SCAN single point with band energies, 3 runs (24 atoms, 120 k-points, spin-polarised): from 51 s (bands at 74 k-points) to 59 s (bands at 77 k-points) on 16 vCPUs (AMD EPYC), summing to 2.8 min.", "Together these used 3.2 vCPU-hours."]}}